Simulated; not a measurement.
{"formula": "CaMgMnF6", "space_group": "P-31c", "property": "surface energy and band edges", "of": {"face": "(1 0 -1 1)", "terminations": ["F (out of MgF), with F at 0.15 Å, Mn at 0.38 Å and MgF at 0.75 Å beneath it as cut", "F, with Mg (out of MgF) at 0.59 Å and F at 1.02 Å beneath it as cut"]}, "method": {"name": "r²SCAN+U (U = 1.7 eV on Mn) on a slab, with HSE06 for the band edges that are marked so", "program": "dft", "known_error": "Magnets with a gap are untested, and on ten faces of other crystals ionisation energies were on average 0.8 eV too low in r²SCAN and 0.4 eV off in HSE06, and up to 1.7 and 1.1 too low. No slab in those tests had a U."}, "notes": ["The slab was started in the crystal's magnetic order, and no other was tried at the face.", "The band edges are the crystal's own, and leave out the face's states in the gap, which either side may hold.", "The moments are sizes, for each element's outermost atoms, however deep those lie. Each is within a sphere whose radius is about 0.4 of its atom's shortest bond, so a change in that bond at the face changes the value by that alone.", "The cut isn't flat, but goes round some atoms.", "The cut breaks 7.3 Mn–F (2.15 Å), 5.5 Mg–F (1.99 Å) and 1.8 Ca–F (2.25 Å) bonds per nm², for the two new faces together.", "The slab's two sides differ, so its energy and stress are their means, and any pair of numbers is in the order of the terminations.", "With a U, the d or f electrons at a face may have several states, and no other was sought.", "The slab is bare and stoichiometric. A learned potential (PET-OMat) chose its cut and starting positions, from which r²SCAN+U relaxed it, with its middle held. A reconstruction may have been missed.", "The remaining notes are on the crystal's structure and ground state.", "In our tests on five chlorides and bromides, the gap in r²SCAN with a U was up to 1.5 eV too narrow. We have tested no fluoride, whose gap may be several eV too narrow.", "r²SCAN+U can choose the wrong magnetic order, or give one to a crystal that really has none."], "caution": "Some of these results are doubtful; see the notes after them.", "structure": {"cell": {"a": 5.465, "c": 8.875}, "sites": [["Ca", "2c", "1/3", "2/3", 0.25], ["Mg", "2d", "2/3", "1/3", 0.25], ["Mn", "2b", 0, 0, 0], ["F", "12i", 0.0364, 0.3509, 0.6285]], "relaxed_in": "r²SCAN+U (U = 1.7 eV on Mn)", "starting_structure": "a calculated one from the Alexandria database", "slab": {"atoms": 90, "thickness_A": 20.9, "surface_cell": {"a": 5.47, "b": 10.42, "gamma": 74.8}}}, "values": {"mean_surface_energy_J_per_m2": 0.64, "ionisation_energy_eV": [6.91, 6.76], "electron_affinity_eV": [1.97, 1.82], "ionisation_energy_hse06_eV": [7.68, 7.56], "electron_affinity_hse06_eV": [1.61, 1.49], "filled_surface_states_above_valence_top_eV": 0.7, "empty_surface_states_below_conduction_bottom_eV": 0.17, "mean_tensile_surface_stress_averaged_over_directions_N_per_m": 0.1, "outer_atoms_move_out_from_slab_middle_A": [{"F": -0.09}, {"F": -0.31}], "moment_within_spheres_of_topmost_atoms_μB": [{"Mn": 4.0}, {"Mn": 4.14}], "their_moment_within_spheres_in_the_crystal_μB": [{"Mn": 4.32}, {"Mn": 4.32}]}, "ground_state": {"method": "r²SCAN+U", "program": "dft", "energy_above_hull_meV_per_atom": 75, "magnetic_order": "antiferromagnetic", "kind_of_order_is_decided_in_this_method": false}, "notes_on_the_results": {"notes": ["Relaxing moves Ca atoms by up to 1.4 Å, so the values are of a face that has rearranged, and may no longer end as it was cut.", "Another cut of this face, which the learned potential puts about as low or lower, wasn't calculated to the end or failed a check.", "The remaining notes are on the crystal's structure and ground state.", "The magnetic order is undecided, since the lowest states are too close to rank with confidence.", "The gap depends on the order: in r²SCAN+U and on the same k-points, another state, with a net moment of 5.0 μB per formula unit, has a gap that is 0.34 eV narrower."]}, "run_times": {"this_property": ["The learned potential PET-OMat, first guess at the structure, which DFT may not use (18 atoms): 9 s on 4 vCPUs (Intel Xeon).", "The learned potential PET-OMat, screening and relaxations of candidate slabs, 4 runs: from 1.8 min (at most 96 atoms, 1 face) to 8.0 min (at most 96 atoms, 11 faces) on 16 vCPUs (AMD EPYC), summing to 19 min.", "r²SCAN+U relaxation in a fixed cell, 7 runs (6 k-points, spin-polarised, cell with vacuum): from 61 s (54 atoms, 5 steps) to 4.2 min (54 atoms, 9 steps) on 16 vCPUs, summing to 14 min.", "r²SCAN+U single point, 12 runs (spin-polarised): from 18 s (72 atoms, 3 k-points, cell with vacuum) to 2.5 min (108 atoms, 8 k-points, cell with vacuum) on 16 vCPUs, summing to 14 min.", "r²SCAN+U single point, 2 runs (18 atoms, spin-polarised): 21 s (48 k-points) and 56 s (64 k-points) on 4 vCPUs (Intel Xeon).", "r²SCAN+U single point with band energies, 3 runs (8 k-points, bands at 22 k-points, spin-polarised, cell with vacuum): from 4.0 min (108 atoms) to 5.8 min (90 atoms) on 16 vCPUs, summing to 14 min.", "r²SCAN+U single point with band energies, 2 runs (18 atoms, bands at 1 k-point, spin-polarised): 20 s (24 k-points) and 22 s (48 k-points) on 4 vCPUs (Intel Xeon).", "HSE06 single point (18 atoms, 24 k-points, spin-polarised): 23 s on 16 vCPUs (AMD EPYC).", "HSE06 single point, 2 runs (spin-polarised, cell with vacuum): 2.0 min (72 atoms, 3 k-points) and 2.1 min (54 atoms, 6 k-points) on 16 vCPUs (AMD EPYC).", "Together these used 17 vCPU-hours.", "These runs were for 4 cuts of its faces together."]}}